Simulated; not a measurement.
{"title": "F• breaking the Si–Si back bond of (*Si)₃SiCl, on Si(111), with one Cl on each top Si atom", "sort": "a radical's attack on a back bond", "process": "chemical etching, by neutral molecules or atoms in a vacuum, with no ions, light or solvent", "equation": "(*Si)₃SiCl + F(g) → Si46–F73–Si45, with the radical bridging the two atoms whose bond has parted", "notation": "A star marks an atom that is bound to the rest of the solid, a dot a dangling bond, and (g) one molecule or atom in the gas.", "surface": "Si(111), with one Cl on each top Si atom.", "molecules": ["F, fluorine atom"], "series": [{"series": "A radical breaks one of a surface atom's bonds (the surface: Si(111), with one Cl on each top Si atom; the site: 1; the bond: to *Si (a back bond); the atom's end groups: Cl; the atom's bonds to the solid: 3; the atom that the radical attacks: the reacting one)", "what_changes": "the etchant", "here": "F"}, {"series": "A radical breaks one of a surface atom's bonds (the etchant: F; the atom's end groups: Cl; the atom's bonds to the solid: 3; the atom that the radical attacks: the reacting one; the kind of bond: one to the solid)", "what_changes": "the surface and its site", "here": "Si(111), with one Cl on each top Si atom; site 1; (*Si)₃SiCl; bond to *Si (a back bond)"}, {"series": "A radical breaks one of a surface atom's bonds (the etchant: F; the surface: Si(111), with one Cl on each top Si atom; the site: 1; the atom's end groups at first: Cl; the atom that the radical attacks: the reacting one; the kind of bond: one to the solid; the earlier steps' gas: Cl₂)", "what_changes": "the number of earlier steps on that atom", "here": "0, (*Si)₃SiCl, bond to *Si (a back bond)"}], "method": {"slab": "The slab was cut from the bulk crystal, with 3 bilayers and an H-capped back. The lowest bilayer and its H are held. For this record DFT relaxed all but the 27 held atoms of the slab's 72 (Si₅₄H₉Cl₉), in a periodic cell of 11.53 by 11.53 Å at 120° (1.15 nm²) that is 27.5 Å high.", "dft": "Plane-wave PAW DFT, with a cutoff of 570 eV (around which the plane waves fade out), a 2×2 mesh of k-points shifted from Γ by 0.5 and 0.5 of a step, Gaussian smearing of 0.01 eV and a dipole correction. Each gas is one molecule in a box, at the same cutoff. Structures were converged on r²SCAN+rVV10's own forces, to 0.03 eV/Å unless a doubt says otherwise, by our optimiser, in which a learned potential only chooses the next point. Each energy is then a single point with a search for lower electronic states, magnetic ones included. The values in HSE06-D3(BJ), rev-vdW-DF2 and RPBE are such single points on r²SCAN+rVV10's structures, and not those methods' own minima or saddles. RPBE has no dispersion term, so can put a state that dispersion binds, as it does a large adsorbed molecule, far too high.", "search": "Paths were searched with the potential PET-MAD (PET-MAD-S 1.6, learned from r²SCAN without spin), with D3(BJ) added. From 3 choices of reacting atoms it relaxed 100 poses with the bonds half made, tried to climb from 10 of them to saddles, and drove the bonds from 26 other starts, and found 6 paths, repeats included. 2 of the lowest paths were then tried in DFT. A path, or another reaction altogether, may exist. Beside those counts, a second search from 26 new starts, with another learned potential, offered DFT no further path. Paths that begin after some other reaction were refused. That was so for 16 of the first search's tries, so another reaction may come first. Products with no other broken bond were also sought from every side of the bond. In a further try DFT led the etchant to the bond along 5 open lines, which PET-MAD had helped to choose. On a line, one of the etchant's atoms was held near points 0.2 Å apart while the rest relaxed roughly, and was then let go. Saddles were sought freely from the humps of any line that ended as asked. Of 5 starts, 2 gave the step's new bonds with no other change, and 3 took the etchant to another atom or bond. DFT then repeated 3 refused starts, from this try or the earlier searches, with the same step at any atom that is equivalent by symmetry now counting. That gave no whole path that could be used.", "zero_point_terms": "They are harmonic, from the vibrations of 10 atoms at and around the reacting bonds, with all the others held.", "warnings": "The optimiser's points go through the program's interface for dynamics, which can warn of a trajectory's energy whenever the search jumps to an unrelated structure. A real change of electronic state at a given structure shows against its single point, and is then listed as a doubt."}, "known_errors": ["For five abstractions of H from silanes and germane by H or Br atoms in the gas, whose measured activation energies are 0.03 to 0.22 eV, r²SCAN+rVV10 and HSE06-D3(BJ) gave no barrier, and CCSD(T) on r²SCAN+rVV10's paths was 67% too low, so all missed our mark. The highest step of one atom's removal didn't predict the measured activation energies of eight whole etches of Si and SiO₂, and missed our mark. Three of those, all by halogens or their atoms, had a stage for which no path to a stable product was found, and the other five were off by 0.8 eV on average (about 80%).", "In a random 44 steps with a whole barrier, a harder search from another seed moved that by a mean 0.04 eV (3%), and lowered no highest saddle by over 0.05 eV, but in two it found only a barrier 0.3 or 0.5 eV (5 or 48%) higher. Of eight with a partial or stray path, it lowered one by 1.05 eV (75% of those barriers' mean). Of 11 with no barrier, it gave a saddle in one. ", "Energies are electronic ones, extrapolated to no smearing, with no zero-point, thermal or entropy terms and no spin–orbit coupling. They hold for this slab and coverage, and the slab's size wasn't varied for this case.", "So the lack of a path doesn't show that this step is hard."], "doubts": ["Semilocal DFT spreads an unpaired electron too widely, which usually lowers a radical's barriers, and can remove them.", "Some of these results are doubtful; see the notes after them."], "reacting_bonds": {"mechanism_searched": "The radical binds to the reacting Si atom, and the bond parts. An attack on the bond's other atom is another step.", "where_the_product's_search_began": "directly", "bonds_to_form": ["Si46–F73"], "bonds_to_break": ["Si46–Si45"]}, "outcome": "No path for this step was found, so the barrier is unknown. The search ended thus: “The path has a hump, at which no saddle was found.” The product is the lowest that a separate search with the potential found, relaxed by DFT. That was the first search's, and a lower one was then found.", "values": [{"quantity": "barrier", "definition": "No path was found.", "eV": null}, {"quantity": "adsorption energy", "definition": "The energy of the adsorbed complex less that of the reactants apart. It's negative where the gas binds, before it reacts. Only places near the reacting sites were searched.", "eV": {"r²SCAN+rVV10": -0.5, "HSE06-D3(BJ)": -0.26, "rev-vdW-DF2": -0.87, "RPBE": -0.54}, "agreement": "The slab's 3 methods with dispersion agree on the sign, and span 0.61 eV, or 122% of r²SCAN+rVV10's value. RPBE, without dispersion, has the same sign as r²SCAN+rVV10.", "zero_point_term_to_add_eV": {"r²SCAN+rVV10": 0.01}}, {"quantity": "reaction energy", "definition": "The energy of the surface after the step less that of the reactants apart. It's negative where the step releases energy.", "eV": {"r²SCAN+rVV10": -2.43, "HSE06-D3(BJ)": -2.12, "rev-vdW-DF2": -2.62, "RPBE": -1.9}, "agreement": "The slab's 3 methods with dispersion agree on the sign, and span 0.50 eV, or 21% of r²SCAN+rVV10's value. RPBE, without dispersion, has the same sign as r²SCAN+rVV10.", "zero_point_term_to_add_eV": {"r²SCAN+rVV10": 0.06}}, {"quantity": "reaction energy to the lowest product found", "definition": "The step's energy, to the lowest product found, which DFT had met while it tried other paths or forms, at this or a like site, and relaxed again here. No path to that product is given. This case's series take this value. Its route or site: directly. In it Si37 is bonded to Si31, Si49 and Si50; Si46 is bonded to F73, Cl64, Si43 and Si45; F73 is bonded to Si46. Unlike in the equation, its radical doesn't bridge the parted bond.", "eV": {"r²SCAN+rVV10": -2.8, "HSE06-D3(BJ)": -2.49, "rev-vdW-DF2": -2.95, "RPBE": -2.26}, "agreement": "The slab's 3 methods with dispersion agree on the sign, and span 0.46 eV, or 16% of r²SCAN+rVV10's value. RPBE, without dispersion, has the same sign as r²SCAN+rVV10."}], "notes": ["HSE06-D3(BJ)'s values are less sure, since the program warned of the surface after the step (gap may close).", "In HSE06-D3(BJ) the atoms' moments differ much from r²SCAN+rVV10's in the surface after the step."], "states": {"about": "All of these are r²SCAN+rVV10's, unless a key names another method. An atom's number is its place in the cell, and a bonded neighbour is any atom within about 1.3 times the sum of the covalent radii, which at a saddle can be a mere contact. Energies count from the surface before the step, with any arriving gas far away. Bader's charges are left out where their basins were doubtful, and on a slab with covalent bonds between like atoms, where their signs can mislead. Löwdin's are on another scale, and are too positive by the electrons that their orbitals miss, as their mean shows. Atoms' moments are Hirshfeld's. A slab's gap and edges are those of the whole thin slab at its k-points, surface states and underside included, so they aren't the material's own. Those points omit Γ, so they can overstate even the slab's gap, and serve only to compare states. The dipole is the whole cell's, and is positive where its positive end is on top.", "in_order": [{"state": "the surface before the step", "is": "a minimum", "lengths_Å": {"Si46–Si45": 2.35}, "bonded_neighbours_Å": {"Si45": "Si54 2.35, Si46 2.35, Si48 2.35, Si30 2.36", "Si46": "Cl64 2.06, Si45 2.35, Si37 2.35, Si43 2.35"}, "loewdin_charges_e": {"Si45": -0.03, "Si46": 0.4, "mean of all atoms": 0.05}, "gap_eV": {"r²SCAN+rVV10": 1.32, "HSE06-D3(BJ)": 1.75}, "band_edges_from_the_vacuum_eV": {"r²SCAN+rVV10": {"highest_filled": -6.04, "lowest_empty": -4.72}, "HSE06-D3(BJ)": {"highest_filled": -6.37, "lowest_empty": -4.61}}, "dipole_e_Å": -0.7}, {"state": "the arriving gas", "is": "an atom of F", "bonded_neighbours_Å": {"F73": "none"}, "loewdin_charges_e": {"F73": 0.0, "mean of all atoms": 0.0}, "moments_muB": {"molecule": 1.0, "F73": 1.0}}, {"state": "the adsorbed complex", "is": "a minimum off the path, the lowest that was found with the gas whole, which may lie at another site", "energy_eV": -0.5, "lengths_Å": {"F73–Cl64": 2.24, "F73–Cl68": 3.04}, "bonded_neighbours_Å": {"Cl64": "Si46 2.07", "Cl68": "Si50 2.04", "F73": "none"}, "loewdin_charges_e": {"Cl64": 0.01, "Cl68": -0.15, "F73": -0.32, "mean of all atoms": 0.05}, "moments_muB": {"cell": -1.0, "F73": -0.63, "Cl64": -0.19}, "gap_eV": {"r²SCAN+rVV10": 0.21, "HSE06-D3(BJ)": 0.81}, "dipole_e_Å": -1.04}, {"state": "the surface after the step", "is": "a minimum", "energy_eV": -2.43, "lengths_Å": {"Si46–F73": 1.72, "Si46–Si45": 3.35}, "bonded_neighbours_Å": {"Si45": "F73 1.82, Si54 2.32, Si48 2.32, Si30 2.33", "Si46": "F73 1.72, Cl64 2.03, Si37 2.31, Si43 2.31", "F73": "Si46 1.72, Si45 1.82"}, "loewdin_charges_e": {"Si45": 0.41, "Si46": 0.81, "F73": -0.4, "mean of all atoms": 0.05}, "gap_eV": {"r²SCAN+rVV10": 0.0, "HSE06-D3(BJ)": 0.11}, "band_edges_from_the_vacuum_eV": {"HSE06-D3(BJ)": {"highest_filled": -4.53, "lowest_empty": -4.41}}, "dipole_e_Å": -0.48, "other_bonds_since_the_reactants": "Si45–F73 formed"}]}, "structures": {"about": "Positions in Å of the reacting groups and the atoms that hold them, with the vacuum along +z. The minima and saddles are r²SCAN+rVV10's. The slab is periodic in its plane, so two bonded atoms may be printed a cell apart.", "the surface before the step": "Si30 3.84 2.22 11.41; Si37 5.77 5.55 13.77; Si43 1.92 5.55 13.77; Si45 3.84 2.22 13.77; Si46 3.84 4.44 14.54; Si48 5.77 1.11 14.54; Si54 1.92 1.11 14.54; Cl64 3.85 4.44 16.60", "the surface after the step": "Si30 3.85 2.24 11.35; Si37 5.84 5.57 13.76; Si43 1.88 5.58 13.76; Si45 3.86 1.79 13.63; Si46 3.86 4.94 14.78; Si48 5.86 0.98 14.50; Si54 1.87 0.99 14.51; Cl64 3.87 5.12 16.80; F73 3.86 3.22 14.76"}, "notes_on_the_results": {"doubts": ["The program warned of the electronic state or energy of the lowest product (changed spin).", "The program warned of the lowest product in RPBE (changed spin).", "The program warned of the lowest product in HSE06-D3(BJ) (dispersion reference change).", "In the surface after the step the total moment doesn't fit the number of electrons, since levels are partly filled over the k-points. That is no true spin state of one reacting site.", "In the adsorbed complex the gas has no covalent bond to the surface, but has taken 0.3 of an electron from it by Bader's charges, and the gap is only 0.21 eV. Semilocal DFT favours such a transfer, so that state is probably too low."]}, "run_times": ["search for the step's paths with the learned potential PET-MAD and D3(BJ), 2 runs (73 atoms): 1,196 to 2,869 s each on 16 vCPUs (AMD EPYC).", "starts for a second search with the learned potential PET-MAD and D3(BJ), 2 runs (73 atoms): 99 to 122 s each on 8 vCPUs (AMD EPYC).", "searches for saddles and their ends with a learned potential, and not DFT, 2 runs (73 atoms): 11 to 28 s each on one shared H100.", "r²SCAN+rVV10 relaxation, with the learned potential PET-MAD choosing the steps, 9 runs (72 to 73 atoms): 64 to 7,412 s each on 16 vCPUs (AMD EPYC, AMD EPYC 9755, Intel Xeon).", "r²SCAN+rVV10 single point, with a search for lower electronic states, 12 runs (72 to 73 atoms): 107 to 370 s each on 16 vCPUs (AMD EPYC, AMD EPYC 9755, Intel Xeon, Intel Xeon 6975P-C).", "r²SCAN+rVV10 relaxation of a molecule in the DFT code, with the learned potential PET-MAD choosing the steps (1 atoms): 19 s on 8 vCPUs (AMD EPYC).", "r²SCAN+rVV10 single point of a molecule in the DFT code, with a search for lower electronic states (1 atoms): 22 s on 8 vCPUs (AMD EPYC).", "r²SCAN+rVV10 search for saddles and their ends in the DFT code, with the learned potential PET-MAD choosing the steps, 3 runs (73 atoms): 3,118 to 7,885 s each on 16 vCPUs (AMD EPYC, Intel Xeon).", "search for the lowest product with the learned potential PET-MAD and D3(BJ) (73 atoms): 152 s on 16 vCPUs (AMD EPYC).", "rev-vdW-DF2 single point of a molecule in the DFT code, with a search for lower electronic states (1 atoms): 17 s on 8 vCPUs (AMD EPYC).", "RPBE single point of a molecule in the DFT code, with a search for lower electronic states (1 atoms): 8 s on 8 vCPUs (AMD EPYC).", "HSE06-D3(BJ) single point of a molecule in the DFT code, with a search for lower electronic states (1 atoms): 10 s on 8 vCPUs (AMD EPYC).", "rev-vdW-DF2 single point, with a search for lower electronic states, 6 runs (72 to 73 atoms): 47 to 338 s each on 16 vCPUs (AMD EPYC, AMD EPYC 9755, Intel Xeon, Intel Xeon 6975P-C).", "RPBE single point, with a search for lower electronic states, 6 runs (72 to 73 atoms): 32 to 153 s each on 16 vCPUs (AMD EPYC, Intel Xeon 6975P-C).", "HSE06-D3(BJ) single point, with a search for lower electronic states (72 atoms): 374 s on 16 vCPUs (AMD EPYC).", "HSE06-D3(BJ) single point, with a search for lower electronic states, 5 runs (72 to 73 atoms): 18 to 29 s each on one H100.", "r²SCAN+rVV10 force constants by finite differences in the DFT code, 8 runs (72 to 73 atoms): 381 to 2,434 s each on 16 vCPUs (AMD EPYC 9755, Intel Xeon 6975P-C).", "r²SCAN+rVV10 force constants by finite differences in the DFT code (1 atoms): 24 s on 8 vCPUs (AMD EPYC).", "single points on a second search's paths with the learned potential PET-MAD and D3(BJ) (73 atoms): 42 s on 4 vCPUs (AMD EPYC).", "rev-vdW-DF2 single points on 3 structures in the DFT code, with a search for lower electronic states (73 atoms): 258 s on 16 vCPUs (Intel Xeon).", "RPBE single points on 3 structures in the DFT code, with a search for lower electronic states (73 atoms): 147 s on 16 vCPUs (AMD EPYC).", "HSE06-D3(BJ) single points on 3 structures in the DFT code, with a search for lower electronic states (73 atoms): 64 s on one H100.", "search for open lines to the bond with the learned potential PET-MAD and D3(BJ) (73 atoms): 767 s on 16 vCPUs (AMD EPYC).", "r²SCAN+rVV10 search for a direct attack in the DFT code, with the learned potential PET-MAD choosing the steps, 8 runs (73 atoms): 1,323 to 4,231 s each on 16 vCPUs (AMD EPYC, Intel Xeon).", "search for an intact product with the learned potential PET-MAD and D3(BJ) (73 atoms): 304 s on 16 vCPUs (AMD EPYC)."]}